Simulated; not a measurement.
{"material": "amorphous Sn₄₄Al₃₅In₂₁ oxide", "nominal_atomic_percent": {"Al": 12.87, "In": 7.72, "O": 63.24, "Sn": 16.18}, "how_its_cells_were_made": "The learned potential PET-MAD-S 1.6 cooled 6 melts of about 99 atoms (starting temperature 3500 to 4100 K) at 76 to 91 K/ps, with its pressure corrected to DFT's, to 45% of their starting temperature, and then to 300 K in a few ps. VASP, in r²SCAN+rVV10 without spin, then relaxed each glass's atoms and volume at 0 K. Springs kept the hot anions from pairing. So fast a quench leaves more disorder than a real glass has, and the composition may really crystallise or unmix.", "cell": "Number 2 of 6. One cell's values scatter about the glass's.", "atoms_in_the_cell": {"Al": 12, "In": 8, "O": 62, "Sn": 16}, "structure": {"method": "A learned potential's quench, last relaxed in r²SCAN+rVV10 by our DFT code.", "cubic_cell_side_angstrom": 10.768, "positions_angstrom": {"Al": [[0.57, 10.74, 5.64], [1.21, 0.05, 8.83], [3.05, 9.37, 10.55], [0.31, 2.86, 6.47], [4.82, 8.45, 2.04], [8.28, 9.14, 9.8], [1.19, 7.79, 5.35], [7.17, 4.75, 2.89], [1.23, 6.04, 8.01], [8.54, 3.79, 8.53], [8.14, 3.25, 0.35], [8.48, 0.39, 1.74]], "In": [[0.98, 3.36, 9.18], [6.07, 1.89, 2.91], [2.52, 6.41, 0.68], [3.78, 1.28, 7.92], [1.04, 4.58, 3.9], [3.42, 8.11, 7.84], [9.86, 6.33, 10.13], [4.23, 9.8, 5.04]], "O": [[1.16, 5.78, 9.82], [5.35, 4.34, 7.08], [3.61, 7.18, 2.36], [3.54, 0.22, 9.84], [5.3, 8.46, 3.74], [5.8, 0.9, 8.59], [0.58, 0.27, 10.5], [1.83, 8.58, 0.85], [10.01, 2.93, 7.98], [6.25, 5.49, 9.66], [10.36, 10.74, 2.19], [6.15, 7.64, 1.24], [3.86, 7.73, 10.17], [9.14, 1.82, 0.76], [7.98, 5.99, 4.64], [10.02, 3.95, 5.39], [4.3, 9.8, 1.1], [9.25, 4.33, 10.15], [4.27, 3.07, 3.11], [7.2, 3.05, 9.57], [6.49, 9.73, 5.79], [3.6, 3.33, 8.69], [5.66, 6.84, 5.7], [5.58, 7.97, 8.07], [3.91, 4.81, 0.3], [1.99, 4.88, 2.13], [7.97, 7.41, 10.21], [8.67, 9.66, 0.7], [8.12, 8.65, 3.32], [4.76, 2.34, 0.34], [2.22, 0.14, 5.07], [8.0, 4.69, 7.08], [8.27, 9.73, 8.13], [1.64, 1.61, 8.06], [1.35, 4.28, 7.28], [8.68, 7.68, 6.38], [10.28, 1.4, 5.55], [0.22, 10.46, 7.41], [2.16, 1.73, 2.4], [10.09, 8.59, 9.48], [10.14, 7.45, 1.21], [3.87, 2.36, 6.11], [2.94, 8.0, 5.15], [2.07, 9.27, 9.0], [0.06, 9.12, 5.24], [1.04, 7.65, 7.14], [6.71, 0.6, 1.33], [10.42, 3.09, 2.83], [10.16, 5.97, 7.96], [1.45, 2.91, 0.28], [5.68, 5.28, 3.67], [8.24, 5.67, 1.91], [4.15, 10.02, 7.12], [3.05, 5.17, 4.97], [6.45, 9.51, 9.93], [8.08, 1.05, 3.38], [4.69, 0.65, 3.91], [7.02, 3.44, 1.7], [7.36, 3.46, 4.32], [1.56, 2.94, 5.08], [3.02, 6.1, 7.75], [0.31, 6.32, 4.86]], "Sn": [[5.37, 0.41, 10.66], [10.01, 8.75, 7.42], [9.44, 5.79, 6.06], [7.16, 8.05, 4.93], [4.2, 6.59, 4.19], [3.17, 3.31, 1.43], [0.02, 9.32, 0.72], [6.51, 4.93, 5.66], [5.22, 3.86, 9.76], [5.87, 7.36, 9.98], [8.15, 7.59, 1.67], [3.4, 4.27, 6.78], [6.24, 9.87, 7.76], [9.16, 2.45, 4.24], [0.35, 1.7, 1.43], [3.07, 1.83, 4.3]]}}, "density": {"method": "The volume that VASP's r²SCAN+rVV10 gave after the learned potential's quench.", "known_error": "It was 4% from the measured density (root mean square) in 45 oxide glasses and dense films.", "g_per_cm3": 5.5}, "thermal_conductivity": {"method": "Calculated by the harmonic theory of Allen and Feldman, in r²SCAN+rVV10 without spin, by our plane-wave PAW DFT code. That relaxed the cell's atoms again at its volume, to 0.003 eV/Å, and found its force constants by perturbation theory, at 500 eV and Γ. They were interpolated to 4×4×4 wavevectors, with the long-ranged forces of the Born charges. A mode's diffusivity sums its couplings to the others by the heat flux, and we gave that sum's delta function a Gaussian's standard deviation of 1.3 meV, which is four spacings of the lower half of the modes. The modes have Bose–Einstein statistics, and the structure is frozen at every temperature. Anharmonicity, the long free paths of sound waves, any electrons' heat and a film's interfaces are left out.", "known_error": "It usually reads low, and it failed its check on films. For about 55 bulk oxide glasses at room temperature, it gave a median 0.8 of the measured value, and 0.65 to 1.1 for eight in ten. About a quarter of those were measured as diffusivities, which we multiplied by our own heat capacities. For 19 oxide and nitride films the median was 0.8 too, but that range was 0.5 to 1.6, and it predicted the changes between one laboratory's films no better than assuming none. In–Zn and In–Ga–Zn oxides read 0.45 to 0.75, and no oxide of Hf or Zr could be checked. Other temperatures are nearly unchecked, and the cold values can be much lower still, as Si₃N₄'s was at 100 K.", "at_300_k_w_per_m_k": 0.729, "along_x_y_and_z_at_300_k_w_per_m_k": [0.784, 0.706, 0.698], "by_temperature_w_per_m_k": {"100 K": 0.36, "150 K": 0.496, "200 K": 0.598, "250 K": 0.674, "300 K": 0.729, "400 K": 0.799, "500 K": 0.838, "600 K": 0.862}}, "dielectric_response": {"method": "Perturbation theory in r²SCAN+rVV10 by our DFT code, on a shifted 2×2×2 mesh, with the ions' part from the harmonic modes at Γ. One soft mode can dominate that part in a cell.", "known_error": "These weren't themselves checked against measurements. In 356 oxide cells both constants were a median 2% above those of a method in VASP, whose static constant erred by about 25% against measured oxides. That one was 1.6 to 1.8 times too high for five of nine films with much La or Zr, and only 0.4 to 0.6 of the four highest measured constants, those of Nb₂O₅, SrTa₂O₆, LaLuO₃ and a bismuth borate.", "electronic_dielectric_constant": 3.64, "static_dielectric_constant": 11.7, "mean_born_charges_e": {"Al": 2.8, "In": 3.31, "O": -1.98, "Sn": 3.92}}, "run_times": ["r²SCAN+rVV10 relaxation, perturbation theory with a field and Allen–Feldman sums in our DFT code (98 atoms): 564 s on 16 vCPUs (AMD EPYC)."]}